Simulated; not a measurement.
{"formula": "Ca2CuF6", "space_group": "P4_2/mnm", "property": "band gap", "method": {"name": "HSE06, without phonons or spin–orbit coupling", "program": "dft", "known_error": "In our tests on 44 magnetic insulators of 3d metals, HSE06 missed the measured gap, mostly an edge of absorption, by 0.7 eV on average, and was usually too wide."}, "notes": ["Excitations within a partly filled d shell can absorb light far below this gap.", "The remaining notes are on the crystal's structure and ground state.", "r²SCAN can choose the wrong magnetic order, or give one to a crystal that really has none."], "caution": "The crystal's structure or ground state is in some doubt; see the notes after the results.", "values": {"band_gap_eV": 4.48, "gap_type": "direct", "valence_top_at": "Γ", "conduction_bottom_at": "Γ", "least_direct_gap_eV": 4.48, "sizes_of_the_largest_moments_within_atomic_spheres_μB": {"Cu": 0.85}}, "structure": {"cell": {"a": 4.955, "c": 10.362}, "sites": [["Ca", "4e", 0, 0, 0.3339], ["Cu", "2a", 0, 0, 0], ["F", "4f", 0.2753, 0.2753, 0], ["F", "8j", 0.313, 0.313, 0.3421]], "relaxed_in": "r²SCAN", "starting_structure": "a calculated one from the Alexandria database"}, "ground_state": {"method": "r²SCAN", "program": "dft", "energy_above_hull_meV_per_atom": 104, "band_gap_eV": 1.11, "magnetic_order": "ferromagnetic", "kind_of_order_is_decided_in_this_method": false}, "notes_on_the_results": {"notes": ["Both edges belong to the minority spin.", "The remaining notes are on the crystal's structure and ground state.", "Another structure of this formula, one built by analogy with a form of Sr₂CuF₆, in space group Cmce, lies 100 meV per atom below the crystal.", "The magnetic order is undecided, since the lowest states are too close to rank with confidence.", "The gap depends on the order: in r²SCAN and on the same k-points, another state, with opposed spins and no net moment, has a gap that is 0.09 eV wider."]}, "run_times": {"this_property": ["HSE06 single point with band energies (18 atoms, 36 k-points, bands at 4 k-points, spin-polarised): 51 s on 16 vCPUs (AMD EPYC)."]}}